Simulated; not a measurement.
{"formula": "Sr2MgBiSb", "space_group": "Cmc2_1", "property": "point defect", "of": {"defect": "Sr vacancy", "site": ["Sr", "4a", 0, 0.0262, 0]}, "method": {"name": "HSE06 supercell at one k-point, with the atoms held where r²SCAN+rVV10 left them after a search in PBEsol, and corrected for its size", "program": "VASP 6.6.1, with our DFT code for the band gap and the permittivities, and pydefect 0.10.1 for the correction"}, "notes": ["Charges from +2 to −2 were calculated, in a supercell of 50 atoms whose images lie 12.2 Å apart. There, at one mean-value k-point, away from Γ, VASP relaxed 24 defect structures with PBEsol, and then, with r²SCAN+rVV10, the best at each charge that the defect held. A relaxation stops, often at its first step in the second functional, once it is predicted to gain under 4 meV more in the first or 8 meV in the second, and that gain is counted. One that runs out of steps may have up to 50 meV left. The size correction (after Kumagai and Oba) uses a static permittivity of 14.9 to 15.8 by axis. Of two sites it is on the one that is lowest at a charge of −2, by 0.24 eV in PBEsol. Its other charges were started only there, and on another site its levels may differ.", "A shallow level's depth isn't the hybrid's own, since the model takes its mass and permittivity from the study in r²SCAN.", "The remaining notes are on the crystal's structure and ground state.", "Without spin–orbit coupling, the gap in r²SCAN+rVV10 of a compound of Pb, Bi or Po can be far wider than the real one, as it is in PbTe and Bi₂Te₃.", "With spin–orbit coupling a gap in r²SCAN+rVV10 is usually too narrow, so it needn't be nearer the real one than the gap without."], "caution": "Some of these results are doubtful; see the notes after them.", "structure": {"cell": {"a": 4.822, "b": 18.128, "c": 7.845}, "sites": [["Sr", "4a", 0, 0.0262, 0], ["Sr", "4a", 0, 0.1993, 0.3149], ["Mg", "4a", 0, 0.4051, 0.1557], ["Bi", "4a", 0, 0.173, 0.7501], ["Sb", "4a", 0, 0.4371, 0.7875]], "relaxed_in": "r²SCAN+rVV10", "starting_structure": "a calculated one from the Open Quantum Materials Database"}, "values": {"host_band_gap_eV": 1.18, "stable_charges": [2, -1, -2], "further_charges_may_be_stable": true, "transition_levels": [{"charges": "+2/-1", "above_valence_band_eV": 0.04, "below_conduction_band_eV": 1.14}, {"charges": "-1/-2", "above_valence_band_eV": 0.1, "below_conduction_band_eV": 1.08, "kind": "shallow acceptor"}]}, "ground_state": {"method": "r²SCAN+rVV10", "program": "our DFT code", "energy_above_hull_meV_per_atom": 0, "magnetic_order": "none"}, "notes_on_the_results": {"notes": ["VASP then ran HSE06 on four of the defect's structures and on the perfect cell, with the atoms held. Those are the states that were stable in r²SCAN or might become so, and the hybrid hasn't tested any other charge. The valence-band top is the perfect cell's highest level, moved by r²SCAN's step from its k-point to the true top, and the gap of 1.2 eV is HSE06's by our DFT code. These values leave out spin–orbit coupling, which narrows the ground state's gap by 0.34 eV.", "As the Fermi level rises through the gap, the defect's charge goes from +2 to −1, then −2. (+2/−1) lies 0.04 eV above the valence-band top and 1.14 eV below the conduction-band bottom. It takes more than one electron at once (negative U), and there the charge +1 lies at most 0.08 eV higher (as −1 with free holes) and 0 lies 0.01 eV higher by a hydrogen-like estimate. (−1/−2) is shallow: no deeper state of its hole was found, and a hydrogen-like model with a calculated band mass of 0.44 free-electron masses binds it by roughly 0.1 eV.", "Counting from the valence-band top, the study from r²SCAN+rVV10's energies, in the same gap, has (0/−1) shallow, about 0.025 eV from the valence-band top by a hydrogen-like model; (−1/−2) shallow, about 0.1 eV from the valence-band top by a hydrogen-like model.", "At a charge of −2, its nearest Bi (at first 3.31 Å away) moves about 0.1 Å inwards, its 4 nearest Sb (at first 3.36 Å away) move about 0.05 Å outwards, its 4 nearest Mg (at first 3.48 to 3.83 Å away) move about 0.2 Å inwards, and its nearest Sr (at first 3.99 Å away) moves about 0.55 Å inwards. At a charge of +2, one Bi atom nearby moves 3.1 Å, into the empty site, and then has 4 Sb at 3.16 to 3.57 Å and 4 Mg at 3.46 to 3.56 Å.", "In HSE06 some of the charge is in a band at a charge of −1, so that state is left out.", "At a charge of 0 or above, the vacancy's holes can bond the anions around it in many ways. So further starting structures brought those anions together, or moved one towards the empty site. The most promising new structures, if any, were also relaxed in r²SCAN+rVV10, and count where it finds them clearly lower. A still lower one isn't ruled out. That near the valence-band top, and at so high a charge, (+2/−1) may not lie in the gap at all, given the error of the correction for the cell's size.", "These further numbers aren't settled. A state at a charge of −1 isn't counted, since some of the charge is in a band. If it is counted, then by HSE06's own states, at +2, 0, −1 and −2, (−1/−2) lies 0.23 eV above the valence-band top. The energy of so spread a hole depends on the cell. At its one k-point, the perfect crystal's highest filled level lies 0.19 eV below the valence-band top, and the hole gains up to 0.08 eV by exchange with itself.", "At a charge of +2 it has in effect become Bi on Sr's site beside a vacancy of Bi. No barrier to that change was calculated, so a plain vacancy may persist, with other levels. Only the nearest neighbours are listed, so longer bonds may be left out.", "A charge of 0 came out stable in r²SCAN, and here its energy is only an estimate, so the level that skips it may be false."], "on_the_method": {"known_error": "This sort of defect wasn't checked systematically, but donors' levels deeper than 0.1 eV were 0.3 eV from measured ones on average, and anion vacancies' 0.5 eV."}}, "run_times": {"this_property": ["Our DFT code, r²SCAN single point, 2 runs (10 atoms): 14 s (36 k-points) and 28 s (144 k-points) on 4 vCPUs (AMD EPYC).", "Our DFT code, r²SCAN single point with band energies, 2 runs (10 atoms, 36 k-points): 17 s (bands at 17 k-points) and 34 s (bands at 62 k-points) on 4 vCPUs (AMD EPYC).", "Our DFT code, HSE06 single point with band energies (10 atoms, 48 k-points, bands at 1 k-point): 2.0 min on 16 vCPUs (AMD EPYC).", "Our DFT code, r²SCAN single point with band energies (10 atoms, 48 k-points, bands at 4 k-points): 8 s on 4 vCPUs (AMD EPYC).", "Our DFT code, r²SCAN DFPT Γ-point phonons, permittivity and Born charges with their ground state (10 atoms, 80 k-points, 270-point k-mesh for the density and further k-points of its own for the field's response): 1.7 min on 16 vCPUs (AMD EPYC).", "pydefect, finite-size charge corrections, 20 runs: 2 to 3 s each on 4 vCPUs, summing to 44 s.", "Its runs, timed or not, include those on the perfect crystal, and the semilocal search for the defect's structures."]}}